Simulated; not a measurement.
{"formula": "AcNpN2I", "space_group": "P2_1/m", "property": "magnetic ground state among collinear orders", "method": {"name": "r²SCAN+rVV10", "program": "dft", "known_error": "On compounds of Ce, Yb and the actinides in our tests, it told rightly whether a magnet has a net moment or is an antiferromagnet in 29 of 41, and gave moments to 30 of 43 that have no magnetic order."}, "notes": ["The moments are spins alone, and a site's is that within a sphere whose radius is about 0.4 of its atom's shortest bond.", "A label such as N1 counts that element's sites, in the structure's order.", "The values with spin–orbit coupling rest on a further run, with no atom moved and the spins started along c. All the others leave it out. A small change in an actinide's spin doesn't show that the coupling matters little.", "A partly filled 5f shell has several states in r²SCAN, and a calculation can end in one that is up to 0.1 eV per atom above the lowest, with another gap and another ranking of the magnetic orders.", "The moments on neptunium are the spins alone, without the orbital moment, which opposes the spin and is usually as large or larger. The real moments on neptunium, and their order, may be quite different, or they may vanish.", "r²SCAN puts the filled 5f levels of neptunium too high and the empty ones too low, so the real gap may be much wider than r²SCAN's, as it was by 1.5 to 2 eV in our tests of three dioxides.", "With spin–orbit coupling a gap in r²SCAN+rVV10 is usually too narrow, so it needn't be nearer the real one than the gap without."], "caution": "Some of these results are doubtful; see the notes after them.", "values": {"magnetic_order": "antiferromagnetic", "kind_of_order_is_decided_in_this_method": true, "net_moment_μB_per_formula_unit": 0.0, "site_moments_μB": {"Np": [2.51, -2.51], "N1": [0.19, -0.19], "N2": [0.09, -0.09]}, "with_spin_orbit": {"sizes_of_spin_moments_μB": {"Np": 2.38, "N": 0.12}}, "without_it_on_the_same_k_points": {"sizes_of_spin_moments_μB": {"Np": 2.51, "N": 0.14}}}, "structure": {"cell": {"a": 7.577, "b": 4.225, "c": 8.218, "beta": 106.36}, "sites": [["Ac", "2e", 0.1735, 0.25, 0.4237], ["Np", "2e", 0.1291, 0.25, 0.9072], ["N", "2e", 0.9906, 0.25, 0.1076], ["N", "2e", 0.9993, 0.25, 0.642], ["I", "2e", 0.5444, 0.25, 0.2341]], "relaxed_in": "r²SCAN+rVV10", "starting_structure": "a calculated one from the Alexandria database"}, "ground_state": {"method": "r²SCAN+rVV10", "program": "dft", "energy_above_hull_meV_per_atom": 3}, "notes_on_the_results": {"notes": ["By their coarse meshes of k-points, the list's energies can be several meV off.", "Spins are parallel out to 4.23 Å, and opposed in all of the Np–Np pairs at 5.79 Å and in none at 6.76 Å. The spins form alternating (102) layers, 3.1 Å apart.", "This is the lowest state found from 11 collinear starts. The list's distances and energies, per Np, are from rougher runs with fewer k-points, on the structure relaxed from parallel spins. With the full k-points, and relaxed only where that promised a gain, this state lies 2.7 meV per Np below parallel spins. Relaxing this order promised next to no gain, so its structure is the one to which the parallel start relaxed. The list leaves out further states, from +9.0 up."]}}